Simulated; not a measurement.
{"formula": "Mg4Se3S", "space_group": "R3m", "property": "Raman spectrum", "method": {"name": "harmonic modes at Γ, from force constants by displacements in r²SCAN+rVV10, and Born charges and Raman tensors by perturbation theory in r²SCAN, with Placzek's formula for a powder's areas at 532 nm and 300 K, off resonance", "program": "The DFT code, with our own scripts for the modes, their symmetries and their areas", "known_error": "In our tests on 40 insulators, half of 110 measured Raman lines were met within 1.4%, and nine in ten within 7%; the line of largest area was the one that is measured strongest in 8 of 10 crystals (whose spectra we took from memory), and no efficiency was set against a measured one."}, "notes": ["Strongest means of largest area. Widths aren't calculated, and a narrow line may stand taller.", "Only a few kinds of bond are examined in naming a mode's motion, so it may also stretch others.", "Stability away from Γ wasn't calculated.", "The remaining notes are on the crystal's structure and ground state.", "The gap in r²SCAN+rVV10 is typically 20 to 30% too narrow, by our tests."], "caution": "The crystal's structure or ground state is in some doubt; see the notes after the results.", "values": {"lines_allowed_by_symmetry": 14, "strongest_line_cm-1": 283, "strongest_line_percent_of_area": 27, "strongest_line_efficiency_1e-9_per_cm_per_sr": 14, "total_efficiency_1e-9_per_cm_per_sr": 54, "lines": [{"frequency_cm-1": 44, "symmetry": "E", "area_percent_of_strongest": null, "kinetic_energy_and_motion": "Se 75%, Mg 24%"}, {"frequency_cm-1": 46, "symmetry": "E", "area_percent_of_strongest": null, "kinetic_energy_and_motion": "Se 68%, Mg 26%"}, {"frequency_cm-1": 70, "symmetry": "E", "area_percent_of_strongest": 6, "kinetic_energy_and_motion": "Mg 38%, S 38%, Se 23%"}, {"frequency_cm-1": 118, "symmetry": "A1", "area_percent_of_strongest": 36, "kinetic_energy_and_motion": "Se 83%, Mg 17%"}, {"frequency_cm-1": 133, "symmetry": "A1", "area_percent_of_strongest": 4, "kinetic_energy_and_motion": "Se 63%, Mg 21%, S 15%"}, {"frequency_cm-1": 202, "symmetry": "A1", "area_percent_of_strongest": 30, "kinetic_energy_and_motion": "Se 48%, S 34%, Mg 18%"}, {"frequency_cm-1": 281, "symmetry": "E", "area_percent_of_strongest": "<1", "kinetic_energy_and_motion": "Mg 77%, Se 23%; stretches Mg–Se"}, {"frequency_cm-1": 282, "symmetry": "E", "area_percent_of_strongest": 9, "kinetic_energy_and_motion": "Mg 77%, Se 23%; stretches Mg–Se"}, {"frequency_cm-1": 283, "symmetry": "E", "area_percent_of_strongest": 100, "kinetic_energy_and_motion": "Mg 77%, Se 23%; stretches Mg–Se"}, {"frequency_cm-1": 288, "symmetry": "A1", "area_percent_of_strongest": 56, "kinetic_energy_and_motion": "Mg 76%, Se 17%; stretches Mg–Se"}, {"frequency_cm-1": 306, "symmetry": "E", "area_percent_of_strongest": 31, "kinetic_energy_and_motion": "Mg 55%, S 45%; stretches Mg–S"}, {"frequency_cm-1": 318, "symmetry": "A1", "area_percent_of_strongest": 35, "kinetic_energy_and_motion": "Mg 95%; stretches Mg–Se"}, {"frequency_cm-1": 335, "symmetry": "A1", "area_percent_of_strongest": 47, "kinetic_energy_and_motion": "Mg 83%, Se 16%; stretches Mg–Se"}, {"frequency_cm-1": 375, "symmetry": "A1", "area_percent_of_strongest": 22, "kinetic_energy_and_motion": "Mg 63%, S 35%; stretches Mg–S"}], "optical_modes_by_where_symmetry_allows_them": {"Raman and infrared": "7A1 + 7E"}, "mean_electronic_permittivity": 4.14}, "structure": {"cell": {"a": 4.14, "c": 40.621}, "sites": [["Mg", "3a", 0, 0, 0], ["Mg", "3a", 0, 0, 0.2483], ["Mg", "3a", 0, 0, 0.4965], ["Mg", "3a", 0, 0, 0.7447], ["Se", "3a", 0, 0, 0.1851], ["Se", "3a", 0, 0, 0.4334], ["Se", "3a", 0, 0, 0.9368], ["S", "3a", 0, 0, 0.6845]], "relaxed_in": "r²SCAN+rVV10", "starting_structure": "a calculated one from the Materials Project"}, "ground_state": {"method": "r²SCAN+rVV10", "program": "dft", "energy_above_hull_meV_per_atom": 39, "magnetic_order": "none"}, "notes_on_the_results": {"notes": ["Its lines under 50 cm⁻¹ aren't counted among the strongest, in the shares or in the efficiencies. They lie close to the laser's own line, and their areas go nearly as the inverse square of an unsure frequency. As calculated, and in percent of the strongest line above 50 cm⁻¹, those areas are under 1 at 44 and under 1 at 46 cm⁻¹.", "For the three strongest lines above 50 cm⁻¹, the sites with at least 15% of the kinetic energy are: Mg4 (45%) and Mg3 (17%) in the E line at 283 cm⁻¹; Mg3 (35%), Mg1 (22%) and Mg2 (18%) in the A1 line at 288 cm⁻¹; Mg3 (37%) and Mg1 (29%) in the A1 line at 335 cm⁻¹. An element's sites are numbered in the structure's order.", "Polar modes are given at their transverse frequencies, with only the Raman area that is scattered within about 15 cm⁻¹ of those. Their longitudinal and oblique waves scatter at other frequencies, up to 396 cm⁻¹, and are left out of the lines, the total and the shares.", "The remaining notes are on the crystal's structure and ground state.", "Another structure of this formula, one from Alexandria in space group Pmn2_1, lies 11 meV per atom below the crystal."]}, "run_times": {"this_property": ["r²SCAN+rVV10 finite-difference Γ-point phonons with their ground state (8 atoms, 64 k-points): 3.0 min on 4 vCPUs (Intel Xeon Platinum 8259CL).", "r²SCAN DFPT permittivity and Born charges with their ground state (8 atoms, 64 k-points, further k-points of its own for the field's response): 38 s on 4 vCPUs (Intel Xeon 6975P-C).", "r²SCAN DFPT Raman tensors and χ⁽²⁾ with their ground state (8 atoms, 16 k-points, 108-point k-mesh for the density and further k-points of its own for the field's response): 82 s on 16 vCPUs (AMD EPYC).", "Together these used 37 vCPU-minutes."]}}